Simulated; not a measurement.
{"formula": "PrAlO3", "space_group": "R-3c", "property": "the thermal expansion, the Grüneisen parameter, and the volume and bulk modulus when warm", "method": {"name": "quasi-harmonic phonons, starting from the crystal as relaxed in r²SCAN", "program": "The DFT code; the learned potential PET-OMat", "settings": {"functional": "PBEsol", "axes": false}, "run_in": "PBEsol", "by_quantity": ["bulk modulus: PBEsol, Reuss's bound at 300 K, on the crystal relaxed again in that", "Grüneisen parameter: PBEsol, quasi-harmonic to first order, at 300 K, on the crystal relaxed again in that", "heat capacity: PBEsol, quasi-harmonic to first order, at constant pressure, with the electrons' part, if any, at 300 K, on the crystal relaxed again in that", "linear thermal expansion: PBEsol, quasi-harmonic to first order, at 300 K, on the crystal relaxed again in that; a mean over directions", "mean linear thermal expansion: PBEsol, quasi-harmonic to first order, on the crystal relaxed again in that; a mean over directions"], "in_general": "Phonons at a few wavevectors are calculated with the crystal pulled and pushed, after relaxing it in the chosen functional. Grüneisen's relation gives the expansion, at the volume of 0 K. Further anharmonicity and magnetic disorder are left out. For 50 simple crystals at 300 K, PBEsol and r²SCAN were typically 5–10% off measurement, and one time in ten a quarter off (Adachi, 2009; Corruccini and Gniewek, 1961; others). The DFT code gives the forces and stresses. Our own scripts take the compliance and the phonons by finite differences, and sum over the modes. Learned potentials, on structures that they relaxed, usually guide the choice of wavevectors and swelling.", "caveats": ["Learned potentials only chose its wavevectors and screened its stability.", "This first-order formula was chosen here over the full quasi-harmonic one because it matched measured expansions better, and this crystal may have been among those compared.", "Our PAW files hold the 4f electrons of Pr in the core, as those of a trivalent ion, so its 4f moments and levels are left out unless a method treats that shell by name."]}, "structure": {"cell": {"a": 5.353, "c": 12.996}, "sites": [["Pr", "6a", 0, 0, 0.25], ["Al", "6b", 0, 0, 0], ["O", "18e", 0.4586, 0, 0.25]], "relaxed_in": "r²SCAN", "starting_structure": "a calculated one from the Materials Project"}, "values": {"mean_linear_thermal_expansion_at_300_K_by_PBEsol_in_10⁻⁶/K": 8.5, "mean_linear_thermal_expansion_from_300_to_1000_K_by_PBEsol_in_10⁻⁶/K": 10.2, "mean_Grüneisen_parameter_at_300_K_by_PBEsol": 1.71, "thermal_pressure_coefficient_at_300_K_by_PBEsol_in_MPa/K": 4.93, "Reuss_bulk_modulus_at_300_K_by_PBEsol_in_GPa": "190.1 (and 199.1 at 0 K without vibrations)", "heat_capacity_at_constant_pressure_at_300_K_by_PBEsol_in_J/(K·mol_of_atoms)": 18.9, "volume_at_300_K_with_vibrations_by_PBEsol_in_Å³_per_atom": "10.81 (and 10.67 without them)", "mean_linear_thermal_expansion_at_300_K_in_the_full_quasi-harmonic_approximation_by_PBEsol_in_10⁻⁶/K": 8.9, "share_of_the_positive_part_of_the_expansion_at_300_K_that_modes_with_a_negative_Grüneisen_parameter_cancel_by_PBEsol_in_%": 0}, "notes_on_the_results": {"notes": ["Thermal expansion, quasi-harmonic to first order, in the DFT code with PBEsol, after relaxing the crystal again in that method, to 10.67 Å³ per atom. The phonons are frozen waves at one special wavevector, in a supercell of 20 atoms, with the crystal pulled and pushed by up to 0.8%. The wavevectors were chosen by the learned potential PET-OMat, which gives 9.2 × 10⁻⁶/K for the mean coefficient, on a structure that the potential relaxed and DFT didn't. In our tests such a set typically missed a denser one's mean coefficient by 1%, and one time in ten by 4%.", "At 300 K the mean linear coefficient is 8.5 × 10⁻⁶/K. The mean coefficient is 3.5 at 100 K, 6.7 at 200 K, 9.5 at 400 K, 10.0 at 500 K, 10.5 at 700 K, 10.8 at 1000 K and 10.9 at 1300 K, and averages 10.2 from 300 to 1000 K. The modes and the stiffness are kept as at 0 K, so a real crystal's coefficient usually rises further when hot.", "At 300 K the coefficient is the mean Grüneisen parameter, 1.71, times the heat capacity, 2.88 J/(K cm³), over three times the bulk modulus, 193.1 GPa by Reuss's bound, all at the volume that zero-point motion gives at 0 K. The first two multiply to the thermal pressure coefficient, by which the pressure rises at fixed volume: 4.93 MPa/K. The full quasi-harmonic approximation, which lets the crystal soften as it swells and here, as a simplification, takes each frequency as a straight line in the strain, gives 8.9 × 10⁻⁶/K, and in insulators tends to overshoot.", "The lowest third of the modes, at 168 cm⁻¹ on average and with 58% of their kinetic energy on Pr, have a Grüneisen parameter of 2.07, and add 4.3 × 10⁻⁶/K to the mean coefficient. For the middle third (372 cm⁻¹, 70% on O) those are 1.30 and 2.2, and for the highest (592 cm⁻¹, 77% on O) 1.66 and 2.0. In our test, a finer set of wavevectors typically moved such a parameter by under 0.1, but by up to 0.4, and a frequency by up to 6%. No mode at these wavevectors has a negative Grüneisen parameter.", "Zero-point motion changes the static crystal's volume by +0.85%, and warming to 300 K by a further +0.43%, which makes 10.81 Å³ per atom. That takes the bulk modulus from the static crystal's 199.1 GPa to 190.1. The heat capacity at 300 K is 18.7 J/(K·mol of atoms) at constant volume, and 18.9 at constant pressure.", "The calculated modes' frequencies follow, in cm⁻¹ at the volume of 0 K, with each one's Grüneisen parameter under an even pressure in brackets. At q = (0, 1/2, 1): 79 (3.44), 93 (2.33), 113 (1.42), 117 (3.28), 135 (2.02), 150 (1.33), 219 (1.72), 240 (1.57), 243 (1.48), 293 (2.01), 314 (1.65), 348 (0.89), 349 (1.83), 362 (1.54), 367 (1.28), 369 (1.29), 386 (1.26), 390 (0.85), 412 (1.21), 422 (1.21), 477 (2.71), 519 (1.11), 525 (1.05), 533 (0.89), 614 (1.39), 617 (2.45), 630 (1.69), 638 (2.15), 652 (1.61), 709 (1.57). Here q is in the reciprocal axes of the conventional cell.", "In DFT the crystal is stable at the wavevectors that were calculated, near the volume that zero-point motion gives it, and hasn't been tested elsewhere. It is stable throughout the zone in the learned potential PET-OMat, on a structure that the potential relaxed and DFT didn't. Left out are defects, melting and other changes of phase, and any anharmonicity beyond the modes' shift with strain."], "on_the_method": {"caveats": ["The wavevectors were chosen by the learned potential PET-OMat, which gives 9.2 × 10⁻⁶/K for the mean coefficient, on a structure that the potential relaxed and DFT didn't. In our tests such a set typically missed a denser one's mean coefficient by 1%, and one time in ten by 4%.", "For the middle third (372 cm⁻¹, 70% on O) those are 1.30 and 2.2, and for the highest (592 cm⁻¹, 77% on O) 1.66 and 2.0. In our test, a finer set of wavevectors typically moved such a parameter by under 0.1, but by up to 0.4, and a frequency by up to 6%."]}}, "run_times": {"this_calculation": ["PBEsol single point, 32 runs: from 1 s (10 atoms, 108 k-points) to 14 s (20 atoms, 48 k-points) on 4 vCPUs (AMD EPYC), summing to 3.8 min.", "PBEsol relaxation (10 atoms, 108 k-points, 6 steps): 9 s on 4 vCPUs (AMD EPYC).", "The learned potential PET-OMat, relaxation, and quasi-harmonic phonons in supercells (10-atom unit cell): 33 s on 4 vCPUs (AMD EPYC).", "Together these used 18 vCPU-minutes."]}}